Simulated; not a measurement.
{"formula": "BaTm2CuO5", "space_group": "Pnma", "property": "a calculation that gave no result", "of": "the electronic and static permittivities, Born charges and optical vibrations at Γ", "method": {"name": "the dielectric response, starting from the crystal as relaxed in HSE06", "program": "Our DFT code and perhaps", "in_general": "Perturbation theory gives the electronic permittivity and, except in most magnets, the Born charges. Where it can't take the ground state's functional, another stands in. Harmonic vibrations give the ions' part. Against measurements, r²SCAN's electronic permittivity was typically 5% off (HSE06's 2%), at worst 31% high or 66% low, and the top frequency 3%. Across 120 crystals, r²SCAN's static permittivity was typically 4% off below 20, and 21% above. Our DFT code gives the electrons' response and force constants. A repeat uses VASP. Our own scripts take slopes where runs give only forces or Berry phases, impose symmetry and sum rules, find the modes, and apply Gonze and Lee's formulas.", "caveats": ["Our PAW files hold the 4f electrons of Tm in the core, as those of a trivalent ion, so its 4f moments and levels are left out unless a method treats that shell by name."]}, "notes": ["Its times may leave out other runs that it had begun."], "structure": {"cell": {"a": 12.002, "b": 5.588, "c": 7.057}, "sites": [["Ba", "4c", 0.0958, 0.25, 0.07], ["Tm", "4c", 0.2123, 0.25, 0.6161], ["Tm", "4c", 0.4264, 0.25, 0.8971], ["Cu", "4c", 0.3397, 0.25, 0.2851], ["O", "4c", 0.3991, 0.25, 0.5852], ["O", "8d", 0.0683, 0.5048, 0.6615], ["O", "8d", 0.2277, 0.0029, 0.3583]], "relaxed_in": "HSE06", "starting_structure": "a calculated one from the Materials Project"}, "notes_on_the_results": {"notes": ["It was stopped before it finished."]}, "run_times": {"this_calculation": ["Our DFT code, HSE06 single point (72 atoms, 6 k-points, spin-polarised): 2.4 h on 16 vCPUs (AMD EPYC).", "Our DFT code, HSE06 DFPT permittivity and Born charges with their ground state, unfinished (72 atoms, 6 k-points, spin-polarised): 10 h on 32 vCPUs (Intel Xeon).", "Together these used 358 vCPU-hours."]}}